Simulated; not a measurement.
{"step": "PF2* → PF* + F*", "face": "Co(0001)", "about": "Part of a network of reactions for the thermal atomic layer deposition of Co on itself. The slab was cut from the crystal at rev-vdW-DF2's lattice (a = 2.478, c = 4.003 Å), and is 6.0 Å thick, with its lowest 50% of atoms held. It's a magnet in rev-vdW-DF2, with up to 1.7 μB on an atom, and the learned potentials that proposed its structures take no spin. In rev-vdW-DF2's tests of this slab with Cl, CO and an adatom, a finer k-mesh than the energies' moved an energy of adsorption by up to 0.02 eV (1.2%), a wider cell (where the site was the same) by 0.01 eV (0.7%), and more held layers by 0.02 eV (0.9%), where the percentages are of those energies' mean size. r²SCAN+rVV10 makes the clean slab a stronger magnet than rev-vdW-DF2 does (1.80 μB an atom against 1.67), and can stand apart on it: counted from CH₄ and H₂, it puts a C atom 0.67 eV higher, against at most 0.13 on the pure metals without spin.", "method": "Plane-wave PAW DFT in our DFT code. rev-vdW-DF2 made the structures and vibrations, from starts that learned potentials proposed, and r²SCAN+rVV10, optB88-vdW and RPBE are single points on those structures. optB88-vdW is close kin to rev-vdW-DF2, so their agreement shows little, and RPBE has no dispersion, so it binds large fragments too weakly. A star marks what is adsorbed. Each fragment is alone in its cell on a clean face, where a film that grows is crowded and rough. Energies are electronic, with no zero-point energy unless they say so. The slab is Co64, with its lowest 32 atoms held, in a cell of 0.85 nm² by 22.5 Å, with a dipole correction. Its k-mesh is 2×2 shifted for structures and 3×3 shifted for energies, which are extrapolated from a Gaussian smearing of 0.2 eV. Each energy had a search for lower electronic states. rev-vdW-DF2's also tested for a magnet, and the other methods have spin only where it found one. Wavenumbers are with the slab held still, so by the reduced mass the stretch of a bond to one of its atoms is too low, by up to about half where that atom is much the lighter. Reactants and products are each at their lowest found, and apart, from runs that aren't among those timed here. Atoms count as bonded within 1.22 times the sum of their covalent radii plus 0.1 Å, and hollows of different stacking aren't told apart.", "search": "The learned potential PET-MAD began 18 scans and 40 guesses with the bonds half made, and refined the lowest, which it also tried at 24 other places. Another learned potential climbed from 32 copies of the lowest tops. DFT tried 1 of the lowest paths, and a lower one may exist. Moves between sites and conformers are taken to be faster than the step. One calculator jumped between all these structures, which is the likely cause of any warning on its trajectory's energy.", "known_errors": ["Against 15 barriers of small molecules on Ru, Rh, Ir and NiAl, derived from measurements (three are those of functionals that match molecular beams, one of them RPBE), the mean absolute error was 0.41 eV (46% of the mean size) in rev-vdW-DF2, 0.50 (55%) in r²SCAN+rVV10, 0.35 (39%) in optB88-vdW and 0.16 (18%) in RPBE. On average rev-vdW-DF2 put the 7 from the gas 0.56 eV (77%) too low, the 5 splittings on the surface 0.29 eV (31%) too low and the 3 recombinations 0.28 eV (22%) too high. In rev-vdW-DF2, 29 differences between them of over 0.2 eV (0.87 on average) were 58% off, and 86% had the right sign. So rev-vdW-DF2 missed our pass mark (0.2 eV and 25%, with differences under 50% off and 85% right in sign). RPBE met it. Trends between faces are barely tested. No measured case had a halogen, a precursor or a large ligand, or was on Mo or a silicide.", "A random 162 steps were searched again on PET-MAD alone, about three times as hard and from another seed. In rev-vdW-DF2 its top was over 0.1 eV lower (about 14% of a typical barrier) in 24, and that much higher in 11. Only 10 of the lower ones were converged saddles that lead to the products, and those were at most 0.5 eV lower.", "As a test of the program alone, VASP made r²SCAN+rVV10 single points on the same structures for 1099 steps of smaller fragments without spin. Its barriers differed from our DFT code's by a mean 0.004 eV (0.6% of their mean size), and by at most 0.03."], "outcome": "The top is a saddle that was converged on DFT's forces, with a negative curvature along its mode. DFT relaxations from its two sides gave the structures before and after it. Those could stop at 0.05 eV/Å, so either may be a shelf and no true minimum.", "top_above_the_reactants_eV": {"rev-vdW-DF2": 0.74, "r²SCAN+rVV10": 1.02, "optB88-vdW": 0.73, "RPBE": 0.88, "range": "0.29 eV, 34% of their mean size (0.29 eV without RPBE)"}, "reaction_energy_eV": {"rev-vdW-DF2": -0.1, "r²SCAN+rVV10": -0.16, "optB88-vdW": -0.1, "RPBE": 0.09, "range": "0.25 eV, 222% of their mean size (0.06 eV without RPBE)", "signs": "differ, but only by RPBE's"}, "rates": {"about": "By transition-state theory, at kT/h over the highest in free energy of the top and the two sides, with no tunnelling, diffusion or count of equivalent paths. Where two fragments meet, a constant is per site, and is to be multiplied by both coverages. The adsorbate's atoms vibrate harmonically on a rigid slab, with imaginary modes and those under 50 cm⁻¹ raised to that, which understates the entropy of what is loosely bound.", "°C": [200, 300, 400], "forward": {"rev-vdW-DF2_zero_point_change_to_the_top_eV": -0.04, "rev-vdW-DF2_prefactor_over_the_top_at_300_°C_per_s": "6.6e+12", "log10_rate_constant_per_s": {"rev-vdW-DF2": [5.3, 6.6, 7.6], "r²SCAN+rVV10": [2.3, 4.2, 5.5], "optB88-vdW": [5.4, 6.8, 7.7], "RPBE": [3.8, 5.4, 6.5], "range": [3.1, 2.6, 2.2], "range_without_RPBE": [3.1, 2.6, 2.2]}}, "backward": {"rev-vdW-DF2_zero_point_change_to_the_top_eV": -0.01, "rev-vdW-DF2_prefactor_over_the_top_at_300_°C_per_s": "8.6e+12", "log10_rate_constant_per_s": {"rev-vdW-DF2": [4.1, 5.7, 6.8], "r²SCAN+rVV10": [0.4, 2.6, 4.2], "optB88-vdW": [4.2, 5.8, 6.8], "RPBE": [4.6, 6.1, 7.1], "range": [4.2, 3.5, 2.9], "range_without_RPBE": [3.8, 3.2, 2.6]}}}, "in_rev-vdW-DF2": {"apart": {"PF2*": "P to 4 Co", "F*": "F to 3 Co", "PF*": "P to 3 Co"}, "along_the_path": {"before": {"eV_against_the_top_on_the_structures_mesh": -0.73, "parting_P2–F3_Å": 1.61, "bonded": "P to 4 Co"}, "top": {"eV_against_the_top_on_the_structures_mesh": 0.0, "parting_P2–F3_Å": 2.19, "bonded": "P to 3 Co; F to 1 Co"}, "after": {"eV_against_the_top_on_the_structures_mesh": -0.81, "parting_P2–F3_Å": 4.31, "bonded": "P to 3 Co; F to 3 Co"}}, "at_the_top": {"bonds_to_the_slab_Å": {"P2–Co(s)": [2.1, 2.1, 2.27], "F3–Co(s)": [1.95]}, "own_bonds_Å": {"F1–P2": 1.59, "P2–F3": 2.19}, "bader_charge_e": -0.56, "bader_charges_e": {"F1": -0.78, "P2": 0.88, "F3": -0.66}, "work_function_eV": {"clean": 5.21, "with_it": 5.67}, "d_band_centre_of_the_bonded_atoms_when_clean_eV": -1.39, "moment_of_the_cell_μB": {"clean": 106.89, "with_it": 105.13}, "largest_move_of_a_slab_atom_Å": 0.14, "wavenumbers_cm-1": "208i 86 93 94 182 275 281 377 829", "structure_Å": "F1 0.00 0.00 3.10; P2 0.24 0.13 1.54; F3 2.09 1.19 2.05; Co(s) -1.26 -0.74 0.08; Co(s) 1.28 -0.82 -0.02; Co(s) -0.06 1.51 -0.02; Co(s) 2.47 1.41 0.14"}}, "run_times": ["a search for a fragment's poses with the learned potential PET-MAD (67 atoms): 612 s on 16 vCPUs (Intel Xeon).", "a search for a step's saddles with the learned potential PET-MAD (67 atoms): 936 s on 16 vCPUs (Intel Xeon).", "rev-vdW-DF2 search for a saddle and its ends in our DFT code, with the learned potential PET-MAD choosing the steps (67 atoms): 801 s on 16 vCPUs (AMD EPYC).", "rev-vdW-DF2 relaxation of a slab in our DFT code (64 atoms): 82 s on 16 vCPUs (Intel Xeon).", "rev-vdW-DF2 single point on a slab in our DFT code, with a search for lower electronic states, 3 runs (64 to 67 atoms): 138 to 294 s each on 16 vCPUs (AMD EPYC, Intel Xeon).", "r²SCAN+rVV10 single point on a slab in our DFT code, with a search for lower electronic states, 2 runs (64 to 67 atoms): 241 to 328 s each on 16 vCPUs (AMD EPYC).", "optB88-vdW single point on a slab in our DFT code, with a search for lower electronic states, 2 runs (64 to 67 atoms): 135 to 277 s each on 16 vCPUs (AMD EPYC, Intel Xeon).", "RPBE single point on a slab in our DFT code, with a search for lower electronic states, 2 runs (64 to 67 atoms): 124 to 150 s each on 16 vCPUs (AMD EPYC, Intel Xeon).", "searches for saddles and their ends with a learned potential, and not DFT (67 atoms): 10 s on one shared H100.", "rev-vdW-DF2 force constants of an adsorbate by finite differences in our DFT code (67 atoms): 534 s on 16 vCPUs (Intel Xeon)."]}